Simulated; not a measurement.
{"formula": "CsIO3", "space_group": "Pmn2_1", "property": "phonon spectrum", "method": {"name": "harmonic phonons by finite displacements in r²SCAN", "program": "The DFT code for the forces and phonopy 4.13 for the interpolation, with our own scripts for the force constants and sums", "known_error": "In our tests of r²SCAN on insulators without moments, the highest optical frequency at Γ, without any longitudinal shift, was typically 1.3% from the measured one (91 crystals) and the entropy at 298 K 1.2% (62), with nine in ten within about 6 and 4%, but one soft polar mode was 30% too low."}, "notes": ["The force constants are from frozen waves at 9 distinct wavevectors, on a superlattice that is at least 16 Å across.", "The LO–TO splitting is from Born charges and ε∞ found by perturbation theory with r²SCAN.", "The optical frequencies at Γ are without the shift of the longitudinal modes.", "The sums over the modes are given whether or not the crystal survives to each temperature, and leave out anharmonicity and thermal expansion.", "An instability between the calculated wavevectors could be missed, as could a weak one to a uniform strain.", "The Debye temperature is that of a Debye spectrum with the same mean frequency, and can lie far from the usual one, which rests on the sound waves.", "The dispersion's lines are in the reciprocal axes of the conventional cell, and run from Γ up to the wave that doubles the primitive cell. A point with * is interpolated, which is least sure for the lowest branches, and can make a real mode imaginary. At ζ = 0 the longitudinal modes have their shift for that direction.", "Wavevectors q are in the reciprocal axes of the conventional cell.", "The values leave out spin–orbit coupling.", "The remaining notes are on the crystal's structure and ground state.", "The gap in r²SCAN is typically 20 to 30% too narrow, by our tests."], "values": {"has_imaginary_modes": false, "highest_frequency_cm-1": 808, "optical_frequencies_at_gamma_cm-1": [46, 54, 56, 72, 78, 78, 79, 87, 108, 108, 117, 137, 142, 147, 163, 300, 305, 305, 316, 338, 352, 740, 742, 747, 768, 771, 797], "highest_longitudinal_frequency_at_gamma_cm-1": 808, "frequencies_at_zone_boundary_cm-1": {"q = (0, 0, 1/2)": [34, 34, 40, 40, 63, 63, 73, 73, 85, 85, 89, 89, 119, 119, 138, 138, 159, 159, 305, 305, 308, 308, 359, 359, 748, 748, 758, 758, 794, 794], "q = (1/2, 0, 0)": [39, 39, 46, 46, 67, 67, 69, 69, 76, 76, 91, 91, 124, 124, 142, 142, 157, 157, 303, 303, 317, 317, 346, 346, 743, 743, 770, 770, 803, 803], "q = (1/2, 1/2, 1/2)": [50, 50, 53, 53, 56, 56, 74, 74, 91, 91, 98, 98, 107, 107, 138, 138, 143, 143, 309, 309, 323, 323, 350, 350, 749, 749, 771, 771, 796, 796], "q = (1/2, 1/2, 0)": [51, 51, 56, 56, 62, 62, 78, 78, 89, 89, 93, 93, 109, 109, 130, 130, 145, 145, 309, 309, 322, 322, 347, 347, 761, 761, 766, 766, 797, 797], "q = (0, 1/2, 1/2)": [51, 51, 61, 61, 61, 61, 74, 74, 88, 88, 98, 98, 103, 103, 136, 136, 142, 142, 310, 310, 315, 315, 352, 352, 757, 757, 768, 768, 795, 795], "q = (1/2, 0, 1/2)": [52, 52, 57, 57, 63, 63, 64, 64, 74, 74, 94, 94, 122, 122, 142, 142, 170, 170, 303, 303, 312, 312, 352, 352, 739, 739, 758, 758, 802, 802], "q = (0, 1/2, 0)": [55, 57, 60, 60, 67, 67, 67, 75, 76, 83, 86, 88, 107, 109, 133, 136, 152, 157, 306, 308, 312, 321, 342, 359, 741, 755, 772, 782, 794, 796]}, "dispersion_cm-1": {"(ζ, 0, 0)": {"ζ = 0": [0, 0, 0, 46, 54, 56, 72, 78, 79, 87, 91, 108, 108, 118, 137, 142, 160, 163, 300, 305, 316, 318, 338, 352, 740, 747, 768, 771, 797, 808], "ζ = 1/4*": [22, 23, 38, 50, 56, 57, 68, 75, 80, 87, 89, 100, 115, 122, 140, 142, 158, 161, 301, 305, 316, 318, 340, 350, 741, 746, 769, 771, 799, 807], "ζ = 1/2": [39, 39, 46, 46, 67, 67, 69, 69, 76, 76, 91, 91, 124, 124, 142, 142, 157, 157, 303, 303, 317, 317, 346, 346, 743, 743, 770, 770, 803, 803]}, "(0, ζ, 0)": {"ζ = 0": [0, 0, 0, 46, 54, 56, 72, 79, 79, 87, 91, 108, 110, 117, 137, 142, 147, 171, 300, 305, 305, 329, 338, 361, 740, 742, 768, 771, 791, 805], "ζ = 1/4*": [31, 33, 49, 55, 60, 61, 73, 75, 80, 83, 93, 99, 106, 112, 135, 137, 150, 163, 303, 306, 310, 325, 340, 359, 742, 752, 771, 772, 793, 803], "ζ = 1/2": [55, 57, 60, 60, 67, 67, 67, 75, 76, 83, 86, 88, 107, 109, 133, 136, 152, 157, 306, 308, 312, 321, 342, 359, 741, 755, 772, 782, 794, 796]}, "(0, 0, ζ)": {"ζ = 0": [0, 0, 0, 46, 55, 56, 72, 78, 79, 87, 93, 108, 108, 117, 142, 143, 147, 163, 303, 305, 305, 316, 352, 363, 742, 747, 753, 771, 790, 797], "ζ = 1/4*": [18, 22, 38, 43, 52, 60, 71, 77, 80, 88, 90, 102, 111, 119, 140, 143, 149, 163, 304, 305, 305, 314, 354, 362, 747, 747, 751, 767, 791, 796], "ζ = 1/2": [34, 34, 40, 40, 63, 63, 73, 73, 85, 85, 89, 89, 119, 119, 138, 138, 159, 159, 305, 305, 308, 308, 359, 359, 748, 748, 758, 758, 794, 794]}}, "density_of_states": {"bin_width_cm-1": 50, "percent_of_modes": [7, 33, 17, 4, 0, 0, 16, 4, 0, 0, 0, 0, 0, 0, 4, 15, 1]}, "mean_frequency_cm-1": 273, "mean_frequency_by_element_cm-1": {"Cs": 62, "I": 188, "O": 372}, "debye_temperature_of_the_mean_frequency_K": 524, "widest_gap_cm-1": 376, "branch_groups": [{"branches": 18, "range_cm-1": [0, 171], "kinetic_energy_percent": {"O": 41, "Cs": 33, "I": 26}}, {"branches": 4, "range_cm-1": [300, 329], "kinetic_energy_percent": {"O": 93}}, {"branches": 2, "range_cm-1": [338, 363], "kinetic_energy_percent": {"O": 84, "I": 16}}, {"branches": 4, "range_cm-1": [739, 782], "kinetic_energy_percent": {"O": 88, "I": 12}}, {"branches": 2, "range_cm-1": [790, 808], "kinetic_energy_percent": {"O": 90}}], "zero_point_energy_meV_per_atom": 50.8, "vibrational_free_energy_meV_per_atom": {"50 K": 50, "100 K": 45, "200 K": 24, "298 K": -6, "600 K": -135, "1000 K": -362}, "vibrational_entropy_J_per_K_mol_atoms": {"50 K": 5.9, "100 K": 13.9, "200 K": 25.0, "298 K": 32.8, "600 K": 48.3, "1000 K": 60.5}, "isochoric_heat_capacity_J_per_K_mol_atoms": {"50 K": 9.0, "100 K": 13.9, "200 K": 18.2, "298 K": 20.5, "600 K": 23.4, "1000 K": 24.3}, "isochoric_specific_heat_at_298_K_J_per_g_K": 0.334, "mean_on_site_force_constant_N_per_m": {"Cs": 34, "I": 643, "O": 201}, "rms_displacement_along_one_axis_at_298_K_Å": {"Cs": 0.138, "I": 0.109, "O": 0.154}, "rms_displacement_along_one_axis_at_0_K_Å": {"Cs": 0.047, "I": 0.039, "O": 0.074}, "rms_displacement_by_axis_at_298_K_Å": {"Cs": {"a": 0.137, "b": 0.139, "c": 0.138}, "I": {"a": 0.111, "b": 0.11, "c": 0.106}, "O": {"a": 0.153, "b": 0.156, "c": 0.153}}}, "measured": ["Measured on CsIO3 (cubic, Pm-3m): standard entropy 167 J/(mol K), or 33.4 J/(K·mol of atoms).", "Measured on CsIO3 (cubic, Pm-3m): standard entropy 167 J/(mol K)."], "structure": {"cell": {"a": 6.644, "b": 4.676, "c": 6.636}, "sites": [["Cs", "2a", 0, 0.0041, 0], ["I", "2a", 0, 0.522, 0.4829], ["O", "2a", 0, 0.9066, 0.5185], ["O", "4b", 0.2095, 0.4865, 0.3095]], "relaxed_in": "r²SCAN", "starting_structure": "a calculated one from the Materials Project"}, "ground_state": {"method": "r²SCAN", "program": "dft", "energy_above_hull_meV_per_atom": 0, "magnetic_order": "none"}, "notes_on_the_results": {"notes": ["The zone's boundary is listed only where a wave doubles the cell. The softest mode there has 52% of its kinetic energy on Cs, 33% on I and 15% on O, and moves the atoms mostly along a."]}, "run_times": {"this_property": ["r²SCAN single point, 78 runs: from 13 s (10 atoms, 64 k-points) to 32 s (20 atoms, 32 k-points) on 4 vCPUs (AMD EPYC), summing to 31 min.", "r²SCAN single point, 30 runs (40 atoms, 16 k-points): 12 to 20 s each on 16 vCPUs (AMD EPYC), summing to 7.9 min.", "r²SCAN DFPT permittivity and Born charges with their ground state (10 atoms, 48 k-points, further k-points of its own for the field's response): 10 s on 16 vCPUs (AMD EPYC).", "phonopy, phonon spectrum and thermal properties from given force constants (10 atoms): 3 s on 4 vCPUs (AMD EPYC).", "phonopy, phonon density of states from given force constants (10 atoms): 2 s on 4 vCPUs (AMD EPYC).", "phonopy, phonon dispersion from given force constants (10 atoms): 2 s on 4 vCPUs (AMD EPYC).", "Together these used 4.2 vCPU-hours."]}}